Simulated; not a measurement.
{"formula": "YCrNpO6", "space_group": "P-31c", "property": "Bader charges", "method": {"name": "r²SCAN+U (U = 1 eV on Cr and 1 eV on Np), with Bader's analysis of the density", "program": "our DFT code", "known_error": "In our tests on over 100 crystals, our DFT code's and VASP's mean charges of an element differed by 0.01 e in the median, and by about 0.3 e at most, in perchlorates, where our DFT code's match a calculation with all the electrons."}, "notes": ["A Bader charge is not an oxidation state: in a salt it's usually smaller, and in an alloy it also counts how the atoms share the space.", "Our own script averages the atoms' charges, and gives any maximum of the density on a bond between two like atoms of a non-metal or metalloid to those atoms.", "The values leave out spin–orbit coupling.", "The remaining notes are on the crystal's structure and ground state.", "The ground state's moments on neptunium are the spins alone, without the orbital moments that spin–orbit coupling brings. The real moments on neptunium, and their order, may be quite different, or they may vanish.", "In our tests on oxides, the gap in r²SCAN with a U missed measured ones by 0.5 eV on average, and was about as often too wide as too narrow.", "With spin–orbit coupling a gap in r²SCAN+U is usually too narrow, so it needn't be nearer the real one than the gap without.", "r²SCAN+U can choose the wrong magnetic order, or give one to a crystal that really has none."], "caution": "The crystal's structure or ground state is in some doubt; see the notes after the results.", "structure": {"cell": {"a": 5.282, "c": 9.726}, "sites": [["Y", "2b", 0, 0, 0], ["Cr", "2c", "1/3", "2/3", 0.25], ["Np", "2d", "2/3", "1/3", 0.25], ["O", "12i", 0.0118, 0.3579, 0.1383]], "relaxed_in": "r²SCAN+U (U = 1 eV on Cr and 1 eV on Np)", "starting_structure": "a calculated one from the Alexandria database"}, "values": {"mean_charges_e": {"Y": 2.33, "Cr": 1.88, "Np": 2.8, "O": -1.17}, "mean_basin_volumes_Å3": {"Y": 12.9, "Cr": 7.7, "Np": 14.0, "O": 13.8}}, "ground_state": {"method": "r²SCAN+U", "program": "our DFT code", "energy_above_hull_meV_per_atom": 35, "magnetic_order": "ferromagnetic", "kind_of_order_is_decided_in_this_method": false}, "notes_on_the_results": {"notes": ["The remaining notes are on the crystal's structure and ground state.", "The magnetic order is undecided, since the lowest states are too close to rank with confidence.", "The gap depends on the order: in r²SCAN+U and on the same k-points, another state, with opposed spins and no net moment, has a gap that is 0.12 eV wider."]}, "run_times": {"this_property": ["Our DFT code, r²SCAN+U single point with Bader charges (18 atoms, 196 k-points, spin-polarised): 22 s on 16 vCPUs (Intel Xeon)."]}}